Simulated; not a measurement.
{"formula": "LiBeN", "space_group": "P2_1/c", "property": "point defect", "of": {"defect": "Co on Li's site"}, "method": {"name": "DD-RSH-CAM supercell at one k-point, with the atoms held where r²SCAN left them after a search in PBEsol, and corrected for its size", "program": "VASP 6.6.1, with our DFT code for the band gap and the permittivities, and pydefect 0.10.1 for the correction", "known_error": "Only four levels of V to Ni in semiconductors were checked, which were 0.5 eV from measured ones on average and up to 1.2."}, "notes": ["Charges from +4 to −2 were calculated, in a supercell of 96 atoms whose images lie 9.8 Å apart. There, at one mean-value k-point, away from Γ, VASP relaxed 38 defect structures with PBEsol, and then, with r²SCAN, the best at each charge that the defect held. A relaxation stops, often at its first step in the second functional, once it is predicted to gain under 4 meV more in the first or 8 meV in the second, and that gain is counted. One that runs out of steps may have up to 50 meV left. The size correction (after Kumagai and Oba) uses a static permittivity of 7.2 to 10.4 by axis.", "Only the nearest neighbours are listed, so longer bonds may be left out.", "The remaining notes are on the crystal's structure and ground state.", "The gap in r²SCAN is typically 20 to 30% too narrow, by our tests."], "caution": "Some of these results are doubtful; see the notes after them.", "structure": {"cell": {"a": 4.518, "b": 4.722, "c": 5.777, "beta": 125.09}, "sites": [["Li", "4e", 0.1763, 0.042, 0.4119], ["Be", "4e", 0.4189, 0.6073, 0.6071], ["N", "4e", 0.3482, 0.6958, 0.3001]], "relaxed_in": "r²SCAN", "starting_structure": "a measured one from the Crystallography Open Database"}, "values": {"host_band_gap_eV": 4.96, "stable_charges": [2, 1, 0, -1], "transition_levels": [{"charges": "+2/+1", "above_valence_band_eV": 0.23, "below_conduction_band_eV": 4.73}, {"charges": "+1/0", "above_valence_band_eV": 3.87, "below_conduction_band_eV": 1.09}, {"charges": "0/-1", "above_valence_band_eV": 4.96, "below_conduction_band_eV": 0.0}]}, "ground_state": {"method": "r²SCAN", "program": "our DFT code", "energy_above_hull_meV_per_atom": 0, "magnetic_order": "none"}, "notes_on_the_results": {"notes": ["VASP then ran DD-RSH-CAM on seven of the defect's structures and on the perfect cell, with the atoms held. Those are the states that were stable in r²SCAN or might become so, with any other spin that lay lowest in PBEsol but that neither of the two could hold, and the hybrid hasn't tested any other charge. The valence-band top is the perfect cell's highest level, moved by r²SCAN's step from its k-point to the true top, and the gap of 5.0 eV is DD-RSH-CAM's by our DFT code. DD-RSH-CAM's share of exact exchange falls from 100% at short range to 24% at long range, which is the inverse of the crystal's electronic permittivity, and is half way between at 0.4 Å.", "As the Fermi level rises through the gap, the defect's charge goes from +2 to +1, then 0, then −1. (+2/+1) lies 0.23 eV above the valence-band top and 4.73 eV below the conduction-band bottom. (+1/0) lies 3.87 eV above the valence-band top and 1.09 eV below the conduction-band bottom. (0/−1) lies 4.96 eV above the valence-band top and 0.00 eV below the conduction-band bottom.", "Counting from the valence-band top, the study from r²SCAN's energies, in HSE06's gap of 3.9 eV, has (+2/+1) at 0.48 eV; (+1/0) at 2.09 eV; (0/−1) at 3.69 eV. That puts (+2/+1) 3.42 eV, (+1/0) 1.81 eV and (0/−1) 0.21 eV below HSE06's conduction-band bottom.", "At a charge of +2, with four unpaired electrons and 83% of the atoms' spin on one Co, it has 4 N at 1.88 to 2.13 Å, 3 Be at 2.33 to 2.57 Å and 2 Li at 2.51 to 2.61 Å, where Li had 4 N at 2.07 to 2.21 Å, 3 Be at 2.29 to 2.52 Å and 2 Li at 2.37 to 2.52 Å. At a charge of +1, with three unpaired electrons and 94% of the atoms' spin on one Co, it has 4 N at 1.99 to 2.21 Å, 3 Be at 2.33 to 2.53 Å and 2 Li at 2.44 to 2.59 Å, where Li had 4 N at 2.07 to 2.21 Å, 3 Be at 2.29 to 2.52 Å and 2 Li at 2.37 to 2.52 Å. At a charge of 0, with two unpaired electrons and 96% of the atoms' spin on one Co, it has 4 N at 1.93 to 2.31 Å, 3 Be at 2.34 to 2.53 Å and 1 Li at 2.35 Å, where Li had 4 N at 2.07 to 2.21 Å, 3 Be at 2.29 to 2.52 Å and 2 Li at 2.37 to 2.52 Å (of which 1 Li is now 2.73 Å away), and lies 0.3 Å off the site. At a charge of −1, with one unpaired electron and 80% of the atoms' spin on one Co, it has 2 N at 1.96 to 1.99 Å, 4 Be at 2.17 to 2.66 Å and 1 Li at 2.41 Å, where Li had 4 N at 2.07 to 2.21 Å, 3 Be at 2.29 to 2.52 Å and 2 Li at 2.37 to 2.52 Å (of which 1 Li is now 2.75 Å away, 1 Be is now 2.72 Å away and 2 N are now 2.54 to 2.71 Å away), and lies 0.5 Å off the site.", "At a charge of −1, DD-RSH-CAM leaves a force of 0.8 eV/Å, net of any in the perfect cell, on an atom, so that state might gain up to some tenths of an eV by relaxing.", "Where Co has a partly filled d or f shell, its levels are less sure, since its structures and spins come from semilocal functionals, and a hybrid too can misplace such a shell. That near the valence-band top, and at so high a charge, (+2/+1) may not lie in the gap at all, given the error of the correction for the cell's size.", "The level (0/−1) lies so near the conduction-band bottom that the charge −1 may not be stable.", "The remaining notes are on the crystal's structure and ground state.", "Only estimates put some other structures of this formula higher, so one may still be lower. They rest partly on a stored DFT result in our DFT code's r²SCAN+rVV10, shifted by a fit to the scale of our DFT code's r²SCAN, and partly on structures that a learned potential relaxed, and DFT didn't."]}, "run_times": {"this_property": ["Our DFT code, r²SCAN DFPT permittivity and Born charges with their ground state (12 atoms, 90 k-points, further k-points of its own for the field's response): 8 s on 4 vCPUs (AMD EPYC).", "Our DFT code, RPA@r²SCAN dielectric matrix at one q-point with its ground state (12 atoms, 6 k-points, 905 empty bands, 150 eV screening cutoff): 9 s on 16 vCPUs (AMD EPYC).", "Our DFT code, DD-RSH-CAM single point (12 atoms, 48 k-points): 15 s on 16 vCPUs (AMD EPYC).", "Our DFT code, DD-RSH-CAM's screened stand-in single point with band energies (12 atoms, 48 k-points, bands at 1 k-point): 19 s on 16 vCPUs (AMD EPYC).", "Our DFT code, r²SCAN single point (12 atoms, 90 k-points): 7 s on 4 vCPUs (AMD EPYC).", "Our DFT code, HSE06 single point with band energies (12 atoms, 48 k-points, bands at 1 k-point): 16 s on 16 vCPUs (AMD EPYC).", "Our DFT code, r²SCAN single point with band energies (12 atoms, 180 k-points, bands at 4 k-points): 7 s on 4 vCPUs (AMD EPYC).", "Our DFT code, r²SCAN DFPT Γ-point phonons, permittivity and Born charges with their ground state (12 atoms, 90 k-points, further k-points of its own for the field's response): 19 s on 16 vCPUs (AMD EPYC).", "pydefect, finite-size charge corrections, 45 runs: 1 to 4 s each on 4 vCPUs, summing to 1.7 min.", "Its runs, timed or not, include those on the perfect crystal, and the semilocal search for the defect's structures."]}}